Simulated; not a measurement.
{"formula": "La3S5", "space_group": "P6_3/mcm", "property": "relaxed structure and formation energy", "method": {"name": "r²SCAN", "program": "dft", "known_error": "On compounds other than oxides and halides in our tests, it missed measured formation enthalpies by 0.06 eV per atom and volumes by 1.6% on average. Its competing phases and elements may have used any of our builds. Put on one zero, their energies agreed within 0.13 meV per atom in nine of ten, but about one magnetic run in fifty ended in another state."}, "notes": ["A learned potential took the relaxation's first steps, and DFT finished it. No distortion of lower symmetry was looked for, except any that an order of spins or orbitals brings, so the crystal may be unstable against one.", "The hull is built from a list of measured and predicted phases of these elements, in the same method. Most of those were relaxed by a learned potential and then loosely by DFT, which in a few left the potential's cell as it was.", "The states at the Fermi level are averaged over about 0.1 eV.", "A label such as S1 counts that element's sites, in the structure's order.", "The formation energy is relative to double hcp La and orthorhombic S₈.", "Our list of phases has no other structure of this formula, so none was compared."], "values": {"formation_energy_eV_per_atom": -2.311, "energy_above_hull_meV_per_atom": 69, "cohesive_energy_eV_per_atom": 5.63, "band_gap_eV": 0.0, "states_at_fermi_level_per_eV_per_atom": 0.06, "unenhanced_sommerfeld_coefficient_mJ_per_K2_per_mol_of_atoms": 0.15, "density_g_per_cm3": 5.0, "volume_Å3_per_atom": 23.97, "magnetic_order": "none", "dimensions_of_bonding": 3, "is_polar": false, "nearest_neighbours_Å": {"La–S": 2.88, "S–S": 2.89}, "neighbours": {"La": "9 S at 2.88 to 3.15 Å and 2 La at 3.77 Å", "S1": "2 S at 2.89 Å and 6 La at 3.15 Å", "S2": "5 La (2 at 2.88, 2 at 2.98 and 1 at 3.12 Å)"}, "lowest_mixture_of_other_formulas": [{"formula": "La2S3", "space_group": "Pnma", "share_of_atoms": 0.547, "formation_energy_eV_per_atom": -2.517, "structure_is_from": "the Materials Project"}, {"formula": "La10S19", "space_group": "P4_2/n", "share_of_atoms": 0.453, "formation_energy_eV_per_atom": -2.214, "structure_is_from": "the Materials Project"}], "energy_above_that_mixture_meV_per_atom": 69}, "structure": {"cell": {"a": 8.747, "c": 5.788}, "sites": [["La", "6g", 0.362, 0, 0.25], ["S", "4d", "1/3", "2/3", 0], ["S", "6g", 0.7188, 0, 0.25]], "relaxed_in": "r²SCAN", "before_relaxation": {"source": "a calculated one from the Alexandria database", "space_group": "P6_3/mcm", "cell": {"a": 8.743, "c": 5.777}, "sites": [["La", "6g", 0.362, 0, 0.25], ["S", "4d", "1/3", "2/3", 0], ["S", "6g", 0.7178, 0, 0.25]]}}, "notes_on_the_results": {"notes": ["Through its 9 S, La shares faces with 10 La, and corners with 8 La.", "Weak moments appear on a coarse mesh of k-points, but not on the finest."]}, "run_times": {"relaxation_and_ground_state": ["The learned potential PET-MAD, first guess at the structure, which DFT may not use (16 atoms): 12 s on 4 vCPUs (AMD EPYC).", "r²SCAN single point, 5 runs (16 atoms): from 11 s (96 k-points, light settings) to 19 s (96 k-points, spin-polarised, light settings) on 4 vCPUs (AMD EPYC), summing to 86 s.", "r²SCAN single point, 2 runs (16 atoms, 324 k-points, spin-polarised): 19 to 20 s each on 16 vCPUs (AMD EPYC).", "r²SCAN relaxation, 2 runs (16 atoms, 175 k-points, spin-polarised, 5 steps): 13 to 14 s each on 16 vCPUs (AMD EPYC).", "r²SCAN single point with band energies (16 atoms, 175 k-points, bands at 78 k-points): 15 s on 16 vCPUs (AMD EPYC).", "Together these used 28 vCPU-minutes."]}}